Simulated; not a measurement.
{"formula": "VNi15Sb4", "space_group": "P4/mmm", "property": "orbital make-up of the electronic states", "method": {"name": "r²SCAN, with Löwdin's projections of the states", "program": "our DFT code", "known_error": "In our tests on 61 crystals, our DFT code and VASP agreed within 0.05 eV on a centre and 1 point on a share nine times in ten, but another choice of orbitals often changes a share by 10 to 60% of itself, and typically moves a centre by 0.1 eV, or by 0.3 for an early metal's d and 0.7 for a metal's p."}, "notes": ["Our DFT code projects the states on free atoms' orbitals, made orthogonal by Löwdin's method, and our own script averages over energy, so counts and shares are approximate.", "A shell's centre is the mean energy of the middle 80% of its filled states, over all its element's atoms, and its marks are the means around their 10% and 90% points. Its count includes its share of the bonds, so a formally empty shell has one too.", "Energies are from the Fermi level, and states are counted down to −12 eV, or −17 for V 3d, Sb 5s and Sb 5p. A shell may have gaps between its marks, so its centre is a mean and needn't be a level. Weight in a distant band can pull a mark far out, and the centre too.", "Densities of states are of both spins, and are converged to about 5%, except beside narrow peaks and in dips. Those at the Fermi level are averaged over about 0.1 eV, so beside a steep edge they take in its tail.", "The rest of the states lies in shells that aren't named, such as most elements' outer s, or in no orbital, as between the atoms. Most metals' empty p shells aren't projected on, so their neighbours' counts and shares take in part of that weight.", "These states are calculated without spin–orbit coupling, which would split Sb 5p."], "caution": "The crystal's structure or ground state is in some doubt; see the notes after the results.", "values": {"filled_shells": {"V 3d": {"electrons_per_atom": 3.9, "centre_eV": -2.96, "lower_mark_eV": -4.8, "upper_mark_eV": -0.9}, "Ni 3d": {"electrons_per_atom": 8.9, "centre_eV": -2.16, "lower_mark_eV": -4.0, "upper_mark_eV": -0.8}, "Sb 5s": {"electrons_per_atom": 1.6, "centre_eV": -11.12, "lower_mark_eV": -12.8, "upper_mark_eV": -4.8}, "Sb 5p": {"electrons_per_atom": 3.6, "centre_eV": -5.47, "lower_mark_eV": -7.7, "upper_mark_eV": -2.3}}, "states_at_the_fermi_level_per_eV_per_atom": 0.82, "mean_states_per_eV_per_atom_in_ranges_from_the_fermi_level": {"−1.5 to 0 eV": 1.52, "−0.3 to 0 eV": 0.68, "0 to 0.3 eV": 0.92, "0 to 1.5 eV": 0.64}, "shares_at_the_fermi_level_percent": {"Ni 3d": 74, "Sb 5p": 13, "V 3d": 8, "Sb 5s": 1, "the rest": 4}, "states_at_the_fermi_level_per_eV_per_atom_of_its_element": {"V 3d": 1.25, "Ni 3d": 0.81, "Sb 5s": 0.022, "Sb 5p": 0.55}}, "structure": {"cell": {"a": 3.665, "c": 18.241}, "sites": [["V", "1a", 0, 0, 0], ["Ni", "1c", 0.5, 0.5, 0], ["Ni", "2e", 0, 0.5, 0.5], ["Ni", "2h", 0.5, 0.5, 0.1938], ["Ni", "2h", 0.5, 0.5, 0.3984], ["Ni", "4i", 0, 0.5, 0.0897], ["Ni", "4i", 0, 0.5, 0.2961], ["Sb", "2g", 0, 0, 0.194], ["Sb", "2g", 0, 0, 0.3978]], "relaxed_in": "r²SCAN", "starting_structure": "a calculated one from the Alexandria database"}, "ground_state": {"method": "r²SCAN", "program": "our DFT code", "energy_above_hull_meV_per_atom": 42, "magnetic_order": "ferromagnetic", "kind_of_order_is_decided_in_this_method": false}, "notes_on_the_results": {"notes": ["Within 1.5 eV of the Fermi level the density of states, per eV and atom and averaged over about 0.1 eV, is highest (3.57) at the lower end of that range. Within 1.5 eV of the Fermi level it is lowest (0.33) at the upper end of that range.", "The remaining notes are on the crystal's structure and ground state.", "The magnetic order is undecided, since the lowest states are too close to rank with confidence. DFT often gives a metal weak moments that the real one lacks, so this one's may not be real."]}, "run_times": {"this_property": ["Our DFT code, r²SCAN single point with density of states (20 atoms, 300 k-points, 1,296-point k-mesh for the density of states, spin-polarised): 6.5 min on 16 vCPUs (Intel Xeon)."]}}